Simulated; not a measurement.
{"formula": "UGeTe", "space_group": "I4/mmm", "property": "altermagnetism and spin splitting", "method": {"name": "r²SCAN", "program": "dft", "known_error": "Its classing of a given order agreed with a second analysis for all 137 antiferromagnets in our tests, so it is as sure as the calculated order and structure."}, "notes": ["These values belong to the calculated collinear order, which may well not be the real one, and another order would have others.", "The values leave out spin–orbit coupling.", "The remaining notes are on the crystal's structure and ground state.", "A partly filled 5f shell has several states in r²SCAN, and a calculation can end in one that is up to 0.1 eV per atom above the lowest, with another gap and another ranking of the magnetic orders. In our tests, r²SCAN's volumes for metals with moments on uranium ran from 4% too small to 7% too large.", "The moments on uranium are the spins alone, without the orbital moment, which opposes the spin and is usually as large or larger. The real moments on uranium, and their order, may be quite different, and in many such metals they vanish.", "DFT can miss strong correlation in the 5f bands of uranium, so the real states at the Fermi level may be quite different.", "r²SCAN can give a metal moments that are too large, or that the real one lacks, and can choose the wrong order."], "structure": {"cell": {"a": 4.114, "c": 18.142}, "sites": [["U", "4e", 0, 0, 0.1222], ["Ge", "4c", 0, 0.5, 0], ["Te", "4e", 0, 0, 0.3126]], "relaxed_in": "r²SCAN", "starting_structure": "a measured one from the Crystallography Open Database"}, "values": {"is_altermagnet": false, "largest_spin_moment_within_a_sphere_μB": 2.21}, "measured": ["Measured: ordered moment 1.5 μB (for U, 4 K, neutron powder diffraction).", "Measured: ordered moment 1.5 μB (UGeTe type, for U)."], "ground_state": {"method": "r²SCAN", "program": "dft", "energy_above_hull_meV_per_atom": 40, "magnetic_order": "antiferromagnetic"}, "notes_on_the_results": {"notes": ["In the calculated order, spins are parallel out to 4.11 Å, and opposed in all of the U–U pairs at 4.43 Å and in none at 5.47 Å. The real crystal's pattern can be another.", "It isn't an altermagnet, since a translation takes one spin's atoms to the other's, which makes the two spins' bands the same at every k-point. None of the orders that were searched is one.", "The remaining notes are on the crystal's structure and ground state.", "An estimate puts this formula's other structure higher. It rests on a stored DFT result in the DFT code's r²SCAN."]}}